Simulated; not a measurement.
{"formula": "GdVO4", "space_group": "I4_1/amd", "property": "the elastic constants, and the bulk, shear and Young's moduli", "method": {"name": "small strains, starting from the crystal as relaxed in revPBE", "program": "our DFT code", "run_in": "revPBE", "as_run": ["Our DFT code strained the relaxed crystal, in revPBE."], "by_quantity": ["bulk modulus: revPBE, Hill's mean"], "in_general": "The cell is strained slightly along each independent direction, its atoms are relaxed, and the elastic constants are read from the stresses, in the ground state's own method and magnetic order. The moduli are Hill's means for a dense polycrystal at 0 K. They say how a perfect crystal gives at first, and nothing of when it yields or breaks. Our DFT code, VASP or ABINIT gives the forces and stresses, and our own scripts fit the constants to them. Outside our DFT code they also relax the atoms, and they correct VASP's stress for its cutoff."}, "notes": ["Our DFT code strained the relaxed crystal, in revPBE."], "caution": "Some of these results are doubtful; see the notes after them.", "values": {"bulk_modulus_in_GPa": 109, "shear_modulus_in_GPa": 43, "Young's_modulus_in_GPa": 114}, "structure": {"origin_choice": 2, "cell": {"a": 7.342, "c": 6.405}, "sites": [["Gd", "4a", 0, 0.75, 0.125], ["V", "4b", 0, 0.25, 0.375], ["O", "16h", 0, 0.0686, 0.2034]], "relaxed_in": "revPBE", "starting_structure": "a measured one from the Crystallography Open Database"}, "notes_on_the_results": {"notes": ["Elastic constants in GPa (atoms relaxed under strains of about 1%, x along a and y in the plane of a and b): C₁₁ = 187, C₁₂ = 35.8, C₁₃ = 74.0, C₃₃ = 269, C₄₄ = 40.4, C₆₆ = 15.8.", "A polycrystal, by Hill's mean: bulk modulus 109 GPa, shear modulus 42.9 GPa, Young's modulus 114 GPa, Poisson's ratio 0.33. The crystal is so anisotropic that the mean is only a rough guide, since Reuss's and Voigt's bounds put the shear modulus between 35.8 and 50.0 GPa."]}, "run_times": {"this_calculation": ["Our DFT code, revPBE relaxation in a fixed cell for the elastic constants, 4 runs (12 atoms, 5×5×5 k-mesh, spin-polarised): from 18 s (5 steps) to 29 s (4 steps) on 16 vCPUs, summing to 90 s.", "Our DFT code, revPBE relaxation in a fixed cell for the elastic constants (12 atoms, 5×5×5 k-mesh, spin-polarised, 1 step): 14 s on 4 vCPUs (AMD EPYC).", "Together these used 25 vCPU-minutes."]}}